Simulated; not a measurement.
{"formula": "Cs2SrPuO4", "space_group": "P2/m", "property": "Bader charges", "method": {"name": "r²SCAN+U (U = 1 eV on Pu), with Bader's analysis of the density", "program": "our DFT code", "known_error": "In our tests on over 100 crystals, our DFT code's and VASP's mean charges of an element differed by 0.01 e in the median, and by about 0.3 e at most, in perchlorates, where our DFT code's match a calculation with all the electrons."}, "notes": ["A Bader charge is not an oxidation state: in a salt it's usually smaller, and in an alloy it also counts how the atoms share the space.", "Our own script averages the atoms' charges, and gives any maximum of the density on a bond between two like atoms of a non-metal or metalloid to those atoms.", "The values leave out spin–orbit coupling.", "The remaining notes are on the crystal's structure and ground state.", "With spin–orbit coupling a gap in r²SCAN+U is usually too narrow, so it needn't be nearer the real one than the gap without.", "r²SCAN+U can choose the wrong magnetic order, or give one to a crystal that really has none."], "caution": "The crystal's structure or ground state is in some doubt; see the notes after the results.", "values": {"mean_charges_e": {"Cs": 0.79, "Sr": 1.57, "Pu": 2.34, "O": -1.37}, "mean_basin_volumes_Å3": {"Cs": 30.6, "Sr": 17.3, "Pu": 17.1, "O": 16.2}}, "structure": {"cell": {"a": 6.376, "b": 3.679, "c": 7.187, "beta": 107.88}, "sites": [["Cs", "1a", 0, 0, 0], ["Cs", "1e", 0.5, 0.5, 0], ["Sr", "1f", 0, 0.5, 0.5], ["Pu", "1g", 0.5, 0, 0.5], ["O", "2m", 0.2646, 0, 0.6655], ["O", "2n", 0.2994, 0.5, 0.329]], "relaxed_in": "r²SCAN+U (U = 1 eV on Pu)", "starting_structure": "a calculated one from the Alexandria database"}, "ground_state": {"method": "r²SCAN+U", "program": "our DFT code", "energy_above_hull_meV_per_atom": 0, "magnetic_order": "antiferromagnetic"}, "notes_on_the_results": {"notes": ["The remaining notes are on the crystal's structure and ground state.", "The ground state's moments on plutonium are the spins alone, without the orbital moments that spin–orbit coupling brings. The real moments on plutonium, and their order, may be quite different, or they may vanish."]}, "run_times": {"this_property": ["Our DFT code, r²SCAN+U single point with Bader charges (16 atoms, 120 k-points, spin-polarised): 28 s on 16 vCPUs (Intel Xeon)."]}}